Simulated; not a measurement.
{"formula": "SrYbI4", "space_group": "P2/m", "property": "orbital make-up of the electronic states", "method": {"name": "r²SCAN+rVV10, with Löwdin's projections of the states", "program": "our DFT code", "known_error": "In our tests on 61 crystals, our DFT code and VASP agreed within 0.05 eV on a centre and 1 point on a share nine times in ten, but another choice of orbitals often changes a share by 10 to 60% of itself, and typically moves a centre by 0.1 eV, or by 0.3 for an early metal's d and 0.7 for a metal's p."}, "notes": ["Our DFT code projects the states on free atoms' orbitals, made orthogonal by Löwdin's method, and our own script averages over energy, so counts and shares are approximate.", "A shell's centre is the mean energy of the middle 80% of its filled states, over all its element's atoms, and its marks are the means around their 10% and 90% points. Its count includes its share of the bonds, so a formally empty shell has one too.", "Energies are from the valence-band top, and states are counted down to −12 eV, or −17 for Yb 5d and I 5p. A shell may have gaps between its marks, so its centre is a mean and needn't be a level. Weight in a distant band can pull a mark far out, and the centre too.", "The shares of the highest filled and the lowest empty state are means over any states that are degenerate with them. Those within 0.3 eV can differ, since a flatter band nearby can outweigh that state.", "The rest of the states lies in shells that aren't named, such as most elements' outer s, or in no orbital, as between the atoms. Most metals' empty p shells aren't projected on, so their neighbours' counts and shares take in part of that weight.", "The empty d shell of Sr is projected on for the shares, and not for the counts.", "The d shells of Sr and Yb are wide enough to take in part of the neighbours' states, so their weight in the filled states can be too high.", "These states are calculated without spin–orbit coupling, which would split I 5p and Yb 4f, and could mix or swap the make-up of the band edges.", "The remaining notes are on the crystal's structure and ground state.", "r²SCAN binds trivalent Yb too weakly, by about 0.6 eV for each Yb atom beyond its usual error, and divalent YbCl₂ by 0.4, in our tests against measurement.", "r²SCAN puts ytterbium's filled 4f states too high, so the real gap may be much wider than r²SCAN's.", "The ground state's two gaps alone don't show whether spin–orbit coupling has inverted the bands.", "With spin–orbit coupling a gap in r²SCAN+rVV10 is usually too narrow, unless the bands are inverted, so it needn't be nearer the real one than the gap without."], "structure": {"cell": {"a": 7.48, "b": 4.565, "c": 7.965, "beta": 110.44}, "sites": [["Sr", "1a", 0, 0, 0], ["Yb", "1f", 0, 0.5, 0.5], ["I", "2m", 0.2531, 0, 0.7373], ["I", "2n", 0.2584, 0.5, 0.2663]], "relaxed_in": "r²SCAN+rVV10", "starting_structure": "a calculated one from the Alexandria database"}, "values": {"filled_shells": {"Yb 5d": {"electrons_per_atom": 1.5, "centre_eV": null, "lower_mark_eV": null, "upper_mark_eV": -3.9}, "Yb 4f": {"electrons_per_atom": 14.0, "centre_eV": -0.06, "lower_mark_eV": -0.1, "upper_mark_eV": 0.0}, "I 5p": {"electrons_per_atom": 5.5, "centre_eV": -4.3, "lower_mark_eV": -5.2, "upper_mark_eV": -3.6}}, "shares_within_0.3_eV_of_the_valence_band_top_percent": {"Yb 4f": 99}, "shares_within_0.3_eV_of_the_conduction_band_bottom_percent": {"Sr 4d": 44, "Yb 5d": 37, "I 5p": 6, "the rest": 12}, "shares_of_the_highest_filled_state_percent": {"Yb 4f": 98, "I 5p": 1}, "shares_of_the_lowest_empty_state_percent": {"Yb 5d": 43, "Sr 4d": 42, "I 5p": 5, "the rest": 9}}, "ground_state": {"method": "r²SCAN+rVV10", "program": "our DFT code", "energy_above_hull_meV_per_atom": 16, "magnetic_order": "none"}, "notes_on_the_results": {"notes": ["Part of Yb 5d lies far down, among the s bands, which pull its lower mark down to −14.4 eV, and can pull its centre too, which comes out at −6.82 eV, so neither is given as a value."]}, "run_times": {"this_property": ["Our DFT code, r²SCAN+rVV10 single point with density of states, 2 runs (6 atoms, 112 k-points, 768-point k-mesh for the density of states): 35 to 44 s each on 16 vCPUs (Intel Xeon).", "Of these, the runs added for the analysis of the shells (methods run: r²SCAN+rVV10) used 9.3 vCPU-minutes.", "Of these, the runs added for the analysis of the band edges (methods run: r²SCAN+rVV10) used 12 vCPU-minutes.", "A calculation may also rest on runs that weren't added for it."]}}